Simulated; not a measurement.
{"subject": "Diffusion of one Rh adatom on bare rutile TiO₂(110)", "series": ["Adatoms on bare rutile TiO₂(110), in which the adatom changes", "Rh adatoms on bare faces of compounds and semiconductors, in which the substrate changes"], "substrate": "The cell has Ti₃₆H₁₂O₇₈ and one adatom, in 10.97 × 10.97 Å at 72°, and is 25.6 Å high. The slab was cut from the bulk crystal, with 3 trilayers, of which the lowest is held. Its back has split water, which stands in for the crystal below. Its lattice constants are r²SCAN+rVV10's. Binding on this face swings with the number of layers. On the bare slab, split water is bound about 0.1 eV (8%) more strongly than the mean for six and seven layers, and NH₃ within 2% of it. The slab's highest filled level lies in its lower half, about 0.3 eV inside the upper half's gap. The clean slab was relaxed in each semilocal method, also from one random shake, which found nothing lower by over 0.02 eV.", "method": {"r²SCAN+rVV10": "Plane-wave PAW in the DFT code, with a cutoff of 570 eV (the middle of a smooth one), 2 × 2 k-points centred on Γ, Gaussian smearing of 0.01 eV extrapolated to zero, and a dipole correction. Spin is collinear, with a free moment. Each site and saddle is converged to 0.03 eV/Å on DFT's own forces, and each saddle's DFT curvature along its path is negative or nearly zero, unless a doubt says otherwise. Forces had an SCF tolerance of 1e-6 eV an atom, which is looser than the default. Each energy had the default, and the program's search for lower electronic states.", "rev-vdW-DF2": "Converged in the same way in the same cell, with a cutoff of 510 eV. r²SCAN+rVV10's points didn't give its barriers, so it had a search of its own, from those paths.", "PBEsol": "Converged in the same way in the same cell, with a cutoff of 510 eV. r²SCAN+rVV10's points didn't give its barriers, so it had a search of its own, from those paths.", "HSE06+D3(BJ)": "Single points on r²SCAN+rVV10's structures, at 510 eV, with the search for lower electronic states. D3 has its published weights, under which its coefficients can jump along a path, so the barriers are HSE06's without it. Only each route's highest saddle was repeated.", "search": "The learned potential PET-MAD-S v1.6.0 and then PET-OMAD-S v1.0.0, corrected to this case's 291 r²SCAN+rVV10 points, proposed the structures. From 16 unlike places it found 8 sites and traced 13 paths between sites. Exchange with the surface's atoms isn't covered. Every energy here is DFT's, but which sites a saddle joins, and the stability of each point in other directions, rest on that corrected potential. Further rounds let routes stop at minima beneath the surface that lie above the lowest site, but DFT converged no lower route, so the sites and routes are the earlier rounds'.", "left_out": "The energies have no zero-point or thermal part, and no spin–orbit coupling. The cell is neutral, and the surface has no defects but those named."}, "known_errors": ["Against 87 measured barriers on flat faces, mostly of metals, r²SCAN+rVV10's median error is 26% (0.08 eV), more often too high than too low, which misses our mark of 20%. Between cases that share an adatom or a substrate and differ by over 0.1 eV, it has the right order in 169 of 186 pairs, with a mean error of 47% of the mean difference. The measurements have errors too, and those of different laboratories sometimes differ severalfold. Only 9 of them aren't on metals (Ge(001), Si(001), TiO2(110), graphene), and there the median error is 31% (0.09 eV), or 26% in PBEsol.", "Against 26 measured adsorption energies of metal atoms, nearly all on metals, r²SCAN+rVV10's median error is 26% (0.53 eV; always guessing the measured median gives 15%), and it binds too strongly in 21. That misses our mark of 10%.", "A harder search from other starts, begun on another potential, was made for 19 random cases of this sort (4 slower ones, on the less symmetric faces above all, had not ended, and may do worse). It changed 1 of 18 barriers by over 0.03 eV (+0.12 eV), and 3 more had a value in only one of the searches. Rearranged structures are only met by chance, and it met one over 0.1 eV below the usual search's lowest in 4 of those cases. In one its lowest site was 0.1 eV (3%) lower.", "Thicker or wider slabs of this sort weren't tried with an adatom."], "meanings": "An adsorption energy is from the clean slab and the free atom, and is negative where the atom binds. A barrier for hopping is the highest saddle on the lowest route that was found from the adatom's lowest site to a copy of it, less that site's energy. A structure counts as rearranged, and not as a site, if an atom of the slab has left its place, or if the adatom lies over 2 Å below where it would touch the slab from above (by covalent radii).", "doubts": ["Some of these results are doubtful; see the notes after them."], "energies_eV": {"barrier for hopping, in the easiest direction": {"r²SCAN+rVV10": 0.279, "rev-vdW-DF2": 0.292, "PBEsol": 0.342, "HSE06": 0.208}, "barrier for hopping, in any other direction": {"rev-vdW-DF2": 0.578, "PBEsol": 0.59}, "adsorption energy": {"r²SCAN+rVV10": -2.647, "rev-vdW-DF2": -2.841, "PBEsol": -3.195, "HSE06+D3(BJ)": -2.337}}, "agreement_between_methods": ["The barrier for hopping spans 0.134 eV among these 4 methods, or 48% of their mean size.", "The adsorption energy spans 0.858 eV among these 4 methods, or 31% of their mean size.", "They agree on the sign of each energy that more than one of them gives."], "rates_per_second": {"about": "At 25, 100, 250 and 400 °C, for crossing one copy of that saddle from the site that its barrier counts from, by transition-state theory with no tunnelling or recrossing. Every method takes r²SCAN+rVV10's prefactors, which treat the adatom alone, on a held slab, as a quantum harmonic oscillator. The prefactors haven't been checked against measurements, and an error of 0.1 eV in a barrier changes a rate 49-fold at 25 °C and 5.6-fold at 400 °C.", "hopping, in the easiest direction": {"prefactor": "2.8e12, 2.7e12, 2.7e12, 2.7e12 (from vibrations of 2.7, 3.9 and 5.5 THz at the site, and 4.3 and 4.9 THz across the saddle)", "r²SCAN+rVV10": "5.3e7, 4.7e8, 5.6e9, 2.2e10", "rev-vdW-DF2": "3.2e7, 3.1e8, 4.2e9, 1.8e10", "PBEsol": "4.6e6, 6.6e7, 1.4e9, 7.5e9", "HSE06": "8.4e8, 4.3e9, 2.7e10, 7.6e10", "fastest_over_slowest": "1.8e2, 65, 20, 10"}, "hopping, in any other direction": {"prefactor": "2.4e12, 2.4e12, 2.4e12, 2.4e12 (from vibrations of 2.7, 3.9 and 5.5 THz at the site, and 4.9 and 4.9 THz across the saddle)", "r²SCAN+rVV10": "6.8e3, 3.5e5, 3.2e7, 3.9e8", "rev-vdW-DF2": "4.1e2, 3.8e4, 6.5e6, 1.1e8", "PBEsol": "2.6e2, 2.6e4, 5.0e6, 9.2e7", "HSE06": "4.3e0, 9.9e2, 4.9e5, 1.5e7", "fastest_over_slowest": "1.6e3, 3.6e2, 66, 26"}}, "routes_in_r²SCAN+rVV10": {"barrier for hopping, in the easiest direction": "The route runs along the [001] rows. On the corrected potential the route has 2 moves, of 1.4 and 1.5 Å, and advances by (2.4, 1.7) Å.", "barrier for hopping, in any other direction": "The route runs across the [001] rows. On the corrected potential the route has 6 moves, of 1.3, 1.4, 1.3, 1.2, 1.2 and 1.3 Å, and advances by (-3.8, 5.2) Å."}, "sites_and_saddles_in_r²SCAN+rVV10": {"lowest site": {"nearest_neighbours_A": "1 O at 2.12, 1 O at 2.14, 1 Ti at 2.29", "height_over_the_clean_slab's_outermost_atom_A": 0.61, "most_displaced_atom_of_the_slab": "O, by 0.24 Å", "adatom's_Bader_charge_e": 0.38, "adatom's_Hirshfeld_moment_muB": 0.93, "cell's_moment_muB": 1.0, "highest_filled_and_lowest_empty_level_at_the_sampled_k_points_from_the_vacuum_eV": {"r²SCAN+rVV10": [-5.92, -4.61], "HSE06+D3(BJ)": [-6.54, -4.22]}, "atoms_around_the_adatom_A": "Rh 0.00 0.00 0.00; O -0.63 -0.65 -1.92; O 1.71 -1.12 -0.62; Ti 0.00 1.34 -1.86; Ti 0.64 -2.24 -1.76; O -2.00 1.42 -1.66; O 1.95 1.27 -1.87; O -0.55 -3.01 -0.62; Ti -2.51 -0.38 -2.07; Ti 3.07 -0.40 -1.72; O 0.43 3.20 -1.66; O 1.87 -1.33 -3.17; O -0.08 1.33 -3.84; O -2.95 -2.27 -1.75"}, "saddle of the hop in the easiest direction": {"energy_over_the_lowest_site_eV": 0.279, "nearest_neighbours_A": "1 O at 2.08, 1 Ti at 2.25", "height_over_the_clean_slab's_outermost_atom_A": 0.74, "most_displaced_atom_of_the_slab": "Ti, by 0.20 Å", "adatom's_Bader_charge_e": 0.42, "adatom's_Hirshfeld_moment_muB": 0.97, "cell's_moment_muB": 1.0, "highest_filled_and_lowest_empty_level_at_the_sampled_k_points_from_the_vacuum_eV": {"r²SCAN+rVV10": [-5.83, -4.57], "HSE06+D3(BJ)": [-6.58, -4.17]}, "adatom's_rough_share_of_the_motion_along_the_path": 0.84, "atoms_around_the_adatom_A": "Rh 0.00 0.00 0.00; O 1.14 -1.56 -0.76; Ti -0.64 0.87 -1.97; O 1.39 0.85 -1.95; O -1.23 -1.07 -1.95; Ti 2.52 -0.83 -1.88; Ti 0.03 -2.65 -1.88; O -0.17 2.77 -1.81; O -2.59 1.00 -1.81; O 3.63 0.03 -0.74; O -1.13 -3.45 -0.74; Ti 1.71 2.69 -2.20; Ti -3.08 -0.82 -2.20; O 1.27 -1.74 -3.31; O -0.63 0.87 -3.96"}, "saddle of the hop in another direction": {"nearest_neighbours_A": "2 O at 2.04, 1 Ti at 2.49", "height_over_the_clean_slab's_outermost_atom_A": 1.21, "most_displaced_atom_of_the_slab": "Ti, by 0.13 Å", "adatom's_Bader_charge_e": 0.66, "adatom's_Hirshfeld_moment_muB": 1.54, "cell's_moment_muB": 1.5, "adatom's_rough_share_of_the_motion_along_the_path": 0.62, "atoms_around_the_adatom_A": "Rh 0.00 0.00 0.00; O 1.62 0.42 -1.18; O -0.89 -1.41 -1.17; Ti 0.42 -0.56 -2.39; O -0.82 1.12 -2.23; O 1.56 -2.14 -2.28; Ti -2.04 -2.28 -2.31; Ti 2.79 1.26 -2.30; Ti -2.72 1.23 -2.65; Ti -0.35 2.97 -2.65; O 1.56 2.87 -2.33; O -3.21 -0.63 -2.33; O 1.55 0.34 -3.75; O -0.79 -1.37 -3.75"}, "other site 1": {"energy_over_the_lowest_site_eV": 0.01, "nearest_neighbours_A": "1 O at 2.12, 1 O at 2.14, 1 Ti at 2.30", "height_over_the_clean_slab's_outermost_atom_A": 0.62, "most_displaced_atom_of_the_slab": "O, by 0.25 Å", "adatom's_Bader_charge_e": 0.38, "adatom's_Hirshfeld_moment_muB": 0.94, "cell's_moment_muB": 1.0, "highest_filled_and_lowest_empty_level_at_the_sampled_k_points_from_the_vacuum_eV": {"r²SCAN+rVV10": [-5.91, -4.62]}, "atoms_around_the_adatom_A": "Rh 0.00 0.00 0.00; O 0.63 0.64 -1.92; O -1.71 1.12 -0.63; Ti 0.00 -1.34 -1.86; Ti -0.64 2.24 -1.77; O 2.00 -1.43 -1.67; O -1.95 -1.27 -1.87; O 0.54 3.00 -0.63; Ti 2.51 0.37 -2.08; Ti -3.07 0.39 -1.73; O -0.43 -3.21 -1.67; O -1.87 1.32 -3.18; O 0.08 -1.33 -3.85; O 2.95 2.26 -1.74"}, "other site 2": {"energy_over_the_lowest_site_eV": 0.01, "nearest_neighbours_A": "1 O at 2.12, 1 O at 2.14, 1 Ti at 2.29", "height_over_the_clean_slab's_outermost_atom_A": 0.62, "most_displaced_atom_of_the_slab": "O, by 0.24 Å", "adatom's_Bader_charge_e": 0.38, "adatom's_Hirshfeld_moment_muB": 0.93, "cell's_moment_muB": 1.0, "highest_filled_and_lowest_empty_level_at_the_sampled_k_points_from_the_vacuum_eV": {"r²SCAN+rVV10": [-5.92, -4.63]}, "atoms_around_the_adatom_A": "Rh 0.00 0.00 0.00; O -0.80 -0.41 -1.91; O -0.55 1.97 -0.63; Ti 1.27 -0.41 -1.86; Ti -1.94 1.28 -1.77; O 0.75 -2.34 -1.67; O 1.80 1.47 -1.87; O -3.03 0.39 -0.63; Ti -1.12 -2.28 -2.08; Ti 0.55 3.04 -1.73; O 3.19 -0.56 -1.67; O -0.70 2.17 -3.18; O 1.24 -0.47 -3.84; O -3.05 -2.13 -1.74"}}, "in_the_other_searches": {"rev-vdW-DF2": {"lowest site": {"nearest_neighbours_A": "2 O at 2.11, 1 Ti at 2.31", "size_of_the_adatom's_moment_muB": 0.82}, "saddle of the easiest hop": {"nearest_neighbours_A": "1 O at 2.06, 1 Ti at 2.26", "size_of_the_adatom's_moment_muB": 0.85}}, "PBEsol": {"lowest site": {"nearest_neighbours_A": "2 O at 2.07, 1 Ti at 2.30", "size_of_the_adatom's_moment_muB": 0.8}, "saddle of the easiest hop": {"nearest_neighbours_A": "1 O at 2.06, 1 Ti at 2.23", "size_of_the_adatom's_moment_muB": 0.82}}}, "clean_surface": {"band_edges_on_a_Γ_centred_2x2_mesh_from_the_vacuum_eV": {"r²SCAN+rVV10": [-7.53, -5.3], "HSE06+D3(BJ)": [-8.27, -4.88]}, "the_same_at_the_k_points_of_the_adatom's_runs,_which_can_miss_the_edges": {"r²SCAN+rVV10": [-7.53, -5.3], "HSE06+D3(BJ)": [-8.27, -4.88]}}, "free_atom": {"moment_muB": {"r²SCAN+rVV10": 3.0, "rev-vdW-DF2": 3.0, "PBEsol": 3.0, "HSE06+D3(BJ)": 3.0}}, "notes_on_the_results": {"doubts": ["The search in r²SCAN+rVV10, rev-vdW-DF2 and PBEsol ended with a site or path that DFT hadn't converged and that might change a barrier.", "In r²SCAN+rVV10 the routes are those of an earlier round of the search. The last round's corrected potential lost one of them, or put its site or top at a point that DFT hadn't converged, within 0.1 eV.", "In r²SCAN+rVV10 the saddle of the hop in another direction has partly filled or nearly touching levels, so the energy and moment there may depend on the cell and the k-mesh, and no polaron was sought.", "For the saddle of the hop in another direction, the program warned in HSE06+D3(BJ) of changed filling.", "For the saddle of the hop in another direction, the program warned in HSE06+D3(BJ) of excitonic instability.", "For the saddle of the hop in another direction, the program warned in HSE06+D3(BJ) of small band overlap.", "For the saddle of the hop in another direction, the program warned in HSE06+D3(BJ) of unstable filling.", "In HSE06+D3(BJ) the saddle of the hop in another direction has partly filled or nearly touching levels, so the energy and moment there may depend on the cell and the k-mesh, and no polaron was sought."]}, "run_times": ["r²SCAN+rVV10 relaxation of a clean slab (126 atoms): 224 s on 16 vCPUs (AMD EPYC).", "search for sites and paths on the learned potential PET-MAD-S v1.6.0 (127 atoms): 2,670 s on 16 vCPUs (AMD EPYC).", "r²SCAN+rVV10 single points that steer the search in the DFT code, 19 runs (127 atoms): 170 to 936 s each on 16 vCPUs (AMD EPYC, AMD EPYC 9755, Intel Xeon, Intel Xeon 6975P-C).", "search for sites and paths on the learned potential PET-OMAD-S v1.0.0, corrected to the DFT points so far, 25 runs (127 atoms): 284 to 22,598 s each on 16 vCPUs (AMD EPYC, Intel Xeon).", "r²SCAN+rVV10 points that settle a minimum, and its search for lower states, in the DFT code, 12 runs (127 atoms): 519 to 2,928 s each on 16 vCPUs (AMD EPYC, AMD EPYC 9755, Intel Xeon, Intel Xeon 6975P-C).", "r²SCAN+rVV10 points that settle a saddle, and its search for lower states, in the DFT code, 20 runs (127 atoms): 409 to 13,723 s each on 16 vCPUs (AMD EPYC, AMD EPYC 9755, Intel Xeon, Intel Xeon 6975P-C).", "r²SCAN+rVV10 single points that steer the search in the DFT code, 6 runs (127 atoms): 28 to 35 s each on one H100.", "r²SCAN+rVV10 points that settle a minimum, and its search for lower states, in the DFT code, 5 runs (127 atoms): 62 to 150 s each on one H100.", "r²SCAN+rVV10 points that settle a saddle, and its search for lower states, in the DFT code, 2 runs (127 atoms): 114 to 126 s each on one H100.", "r²SCAN+rVV10 single point of a clean slab, with the search for lower states, in the DFT code (126 atoms): 165 s on 16 vCPUs (AMD EPYC).", "r²SCAN+rVV10 states of a free atom in the DFT code (1 atoms): 56 s on 8 vCPUs (AMD EPYC).", "r²SCAN+rVV10 single point of a clean slab, for its band edges, in the DFT code (126 atoms): 7 s on one H200.", "r²SCAN+rVV10 single points for the adatom's vibrations in the DFT code, 3 runs (127 atoms): 33 to 56 s each on one H100.", "rev-vdW-DF2 relaxation of a clean slab, 2 runs (126 atoms): 96 to 122 s each on 16 vCPUs (AMD EPYC).", "rev-vdW-DF2 single point of a clean slab, with the search for lower states, in the DFT code (126 atoms): 96 s on 16 vCPUs (AMD EPYC).", "rev-vdW-DF2 states of a free atom in the DFT code (1 atoms): 38 s on 8 vCPUs (AMD EPYC).", "rev-vdW-DF2 points that settle a saddle, and its search for lower states, in the DFT code, 9 runs (127 atoms): 53 to 168 s each on one H100.", "rev-vdW-DF2 points that settle a minimum, and its search for lower states, in the DFT code, 4 runs (127 atoms): 74 to 113 s each on one H100.", "rev-vdW-DF2 single points that steer the search in the DFT code, 4 runs (127 atoms): 19 to 25 s each on one H100.", "PBEsol relaxation of a clean slab, 2 runs (126 atoms): 41 to 105 s each on 16 vCPUs (AMD EPYC).", "PBEsol single point of a clean slab, with the search for lower states, in the DFT code (126 atoms): 71 s on 16 vCPUs (AMD EPYC).", "PBEsol states of a free atom in the DFT code (1 atoms): 18 s on 8 vCPUs (AMD EPYC).", "PBEsol points that settle a saddle, and its search for lower states, in the DFT code, 12 runs (127 atoms): 46 to 170 s each on one H100.", "PBEsol points that settle a minimum, and its search for lower states, in the DFT code, 3 runs (127 atoms): 55 to 68 s each on one H100.", "PBEsol single points that steer the search in the DFT code, 5 runs (127 atoms): 18 to 23 s each on one H100.", "HSE06+D3(BJ) single point of a clean slab, with the search for lower states, in the DFT code (126 atoms): 57 s on one H200.", "HSE06+D3(BJ) states of a free atom in the DFT code (1 atoms): 57 s on 8 vCPUs (AMD EPYC).", "HSE06+D3(BJ) single point of a clean slab, for its band edges, in the DFT code (126 atoms): 9 s on one H200.", "HSE06+D3(BJ) single points, with the search for lower states, in the DFT code (127 atoms): 261 s on one H100."]}